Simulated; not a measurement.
{"formula": "Ba3Bi2MgO9", "space_group": "P-3m1", "property": "Seebeck coefficient against doping and temperature", "of": {"carriers": "electrons"}, "method": {"name": "Boltzmann equation at a constant relaxation time, on r²SCAN's bands with spin–orbit coupling", "program": "The DFT code and BoltzTraP2 26.3.1", "known_error": "In our tests on six undoped semimetals at 300 K, it had the wrong sign in four, and missed the measured coefficients by 9 to 177 μV/K. In later tests with the DFT code on ScAs and WSi₂, whose bands overlap by over 1 eV, it had the right signs, and missed their small coefficients by up to 7 μV/K. In our tests on 18 doped crystals with gaps under 1 eV in r²SCAN, it missed 76 measured coefficients by 24 μV/K in the median, and nine in ten by under 100."}, "notes": ["BoltzTraP2 interpolated the bands from 193 k-points that symmetry leaves distinct, and misses further points near the edges by about 1 meV.", "Each mass is that of one parabolic band with as many electrons and the same conductivity or Seebeck coefficient. Those are of the electrons alone, and count the undoped crystal's own among them.", "The values without an axis are for grains of all orientations side by side.", "While one sign of carrier conducts, the coefficient depends on how the relaxation time changes with energy, and not on its length. The second set of values has scattering in proportion to the density of states, which in doped crystals missed measurements by more, nearly always falling short, and sometimes had the wrong sign. Among undoped semimetals it had the measured sign in CoSi, NbP, NbAs, TaAs and ScAs, but on r²SCAN's bands not in Fe₂VAl.", "Doping only moves the Fermi level in the static crystal's bands, which is crude at 10²¹ per cm³. Phonon drag and polarons are left out, and whether the crystal can be so doped or so heated isn't calculated."], "caution": "Some of these results are doubtful; see the notes after them.", "values": {"net_doping_per_cm3": [1e+18, 1e+19, 1e+20, 1e+21], "seebeck_coefficient_microvolt_per_K": {"300 K": [-26, -37, -28, null], "600 K": [-41, -45, -53, null], "900 K": [-50, -52, -63, null]}, "seebeck_coefficient_with_scattering_by_density_of_states_microvolt_per_K": {"300 K": [-39, -32, -8, null], "600 K": [-37, -35, -17, null], "900 K": [-37, -36, -24, null]}, "seebeck_coefficient_by_axis_microvolt_per_K": {"a": {"300 K": [-23, -36, -29, null], "600 K": [-38, -43, -55, null], "900 K": [-48, -51, -66, null]}, "c": {"300 K": [-31, -40, -25, null], "600 K": [-46, -49, -48, null], "900 K": [-53, -54, -59, null]}}, "conductivity_over_relaxation_time_1e18_per_ohm_m_s": {"300 K": [2.9, 3.1, 11, null], "600 K": [5.9, 6.1, 11, null], "900 K": [9.5, 9.7, 13, null]}, "conductivity_over_relaxation_time_by_axis_1e18_per_ohm_m_s": {"a": {"300 K": [2.8, 3.0, 11, null], "600 K": [5.9, 6.1, 11, null], "900 K": [9.7, 9.9, 13, null]}, "c": {"300 K": [3.0, 3.3, 11, null], "600 K": [5.9, 6.1, 11, null], "900 K": [9.1, 9.3, 12, null]}}, "undoped_seebeck_coefficient_microvolt_per_K": {"300 K": -24, "600 K": -40, "900 K": -50}, "undoped_seebeck_coefficient_with_scattering_by_density_of_states_microvolt_per_K": {"300 K": -39, "600 K": -37, "900 K": -37}, "undoped_seebeck_coefficient_by_axis_microvolt_per_K": {"a": {"300 K": -21, "600 K": -37, "900 K": -48}, "c": {"300 K": -30, "600 K": -45, "900 K": -53}}, "undoped_conductivity_over_relaxation_time_1e18_per_ohm_m_s": {"300 K": 2.8, "600 K": 5.9, "900 K": 9.5}, "undoped_conductivity_over_relaxation_time_by_axis_1e18_per_ohm_m_s": {"a": {"300 K": 2.8, "600 K": 5.9, "900 K": 9.7}, "c": {"300 K": 3.0, "600 K": 5.9, "900 K": 9.1}}, "undoped_carriers_of_each_sign_per_cm3": {"300 K": 1.7e+19, "600 K": 4.3e+19, "900 K": 8e+19}, "fermi_level_above_the_conduction_band_bottom_eV": {"300 K": [0.17, 0.18, 0.42, null], "600 K": [0.26, 0.27, 0.42, null], "900 K": [0.35, 0.36, 0.45, null]}, "conductivity_mass_in_electron_masses": {"300 K": [0.18, 0.19, 0.26, null], "600 K": [0.22, 0.22, 0.26, null], "900 K": [0.26, 0.26, 0.28, null]}, "seebeck_mass_in_electron_masses": {"300 K": [0.15, 0.15, 0.2, null], "600 K": [0.17, 0.18, 0.2, null], "900 K": [0.2, 0.2, 0.21, null]}, "highest_power_factor_over_relaxation_time_1e10_W_per_m_K2_s": {"300 K": 0.95, "600 K": 3.1, "900 K": 6.1}, "doping_at_that_power_factor_per_cm3": {"300 K": 4e+19, "600 K": 1e+20, "900 K": 2e+20}, "seebeck_coefficient_at_that_power_factor_microvolt_per_K": {"300 K": -42, "600 K": -51, "900 K": -57}, "overlap_of_these_bands_eV": 0.1}, "structure": {"cell": {"a": 5.932, "c": 7.28}, "sites": [["Ba", "1a", 0, 0, 0], ["Ba", "2d", "1/3", "2/3", 0.3409], ["Bi", "2d", "1/3", "2/3", 0.8212], ["Mg", "1b", 0, 0, 0.5], ["O", "3e", 0.5, 0, 0], ["O", "6i", 0.1659, 0.8341, 0.6682]], "relaxed_in": "r²SCAN", "starting_structure": "a calculated one from the Alexandria database"}, "ground_state": {"method": "r²SCAN", "program": "dft", "energy_above_hull_meV_per_atom": 0, "magnetic_order": "none"}, "notes_on_the_results": {"notes": ["The undoped crystal's own electrons and holes change the coefficient by 10 μV/K or more up to 10¹⁹ per cm³ at 300 K, up to 10¹⁹ at 600 K and up to 10²⁰ at 900 K, and the second set's often at heavier doping and lower temperature too. Those values hang on the overlap, and on giving electrons and holes the same relaxation time. r²SCAN can close a real gap. HSE06 gives these bands a gap of 0.74 eV.", "The bands have an overlap of 0.10 eV, against an overlap of 0.12 eV without spin–orbit coupling. A narrow gap or an overlap can change much with the method, and these results with it.", "Within 0.3 eV of their bottom, the conduction bands have minima at Γ (one valley).", "If the real crystal has a gap, even HSE06 may leave it too narrow or closed, since the structure was relaxed without one, which can move the bonds that set it.", "The undoped values hang on the overlap, and the coefficient above all on the assumption that electrons and holes have the same relaxation time.", "A null Seebeck coefficient at one doping is where the Fermi level would lie over 0.5 eV beyond the overlap, which wasn't calculated.", "The highest power factor is sought among the dopings of 10¹⁷ to 10²¹ per cm³ that give the coefficient the carriers' own sign, and leave the Fermi level within 0.5 eV of the overlap. At 300, 600 and 900 K its coefficient is under 100 μV/K in size, so the carriers' own conduction of heat would leave a poor thermoelectric.", "The remaining notes are on the crystal's structure and ground state.", "The ground state's bands, in r²SCAN, touch or overlap only slightly, and that functional can close a real gap."]}, "run_times": {"this_property": ["r²SCAN+SOC single point with band energies, 4 runs (15 atoms, 288 k-points): from 19 s (bands at 31 k-points) to 49 s (bands at 167 k-points) on 16 vCPUs, summing to 1.8 min.", "BoltzTraP2, band interpolation and Boltzmann transport (15 atoms, 15 bands, 193 irreducible k-points): 15 s on 4 vCPUs (AMD EPYC).", "BoltzTraP2, band interpolation and search for valleys (15 atoms, 15 bands, 193 irreducible k-points): 10 s on 4 vCPUs (AMD EPYC).", "Together these used 30 vCPU-minutes."]}}